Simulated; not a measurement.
{"formula": "ZrPt9Al2", "space_group": "P4/mmm", "property": "optical response and colour of a metal", "method": {"name": "r²SCAN", "program": "dft", "known_error": "In our tests on 21 metals, its reflectance near 633 nm missed the measured one by 4 percentage points in the median, but by 19 to 28 in copper, TiN and AuAl₂, and in an earlier test by 38 in VN."}, "notes": ["The spectrum is that of independent particles, without local fields or spin–orbit coupling. The free electrons' damping isn't calculated, but taken as 0.1 eV. The transitions between bands are smeared by 0.1 eV, and their lifetimes, which would smooth peaks and dips, are left out.", "A reflectance is a flat surface's at normal incidence, and the colour is that of its mirror reflection in daylight. They and ε are means over polarisations. The film is free-standing and has that mean ε, and the sunlight is AM1.5G. The sphere is far smaller than the wavelength, and a value for a range is a mean over photon energy.", "The lowest plasmon is taken as the first energy at which ε₁ rises through zero with an ε₂ under 2, or under 5 if that zero is sharp. The strongest peak of energy loss can lie far higher. Over 8 eV ε₁ often grazes zero, so the plasmon can be many eV wide, and another zero could have counted. Its energy hasn't been tested against measurement."], "structure": {"cell": {"a": 3.945, "c": 11.753}, "sites": [["Zr", "1a", 0, 0, 0], ["Pt", "1c", 0.5, 0.5, 0], ["Pt", "2e", 0, 0.5, 0.5], ["Pt", "2h", 0.5, 0.5, 0.3368], ["Pt", "4i", 0, 0.5, 0.173], ["Al", "2g", 0, 0, 0.3403]], "relaxed_in": "r²SCAN", "starting_structure": "a calculated one from the Alexandria database"}, "values": {"unscreened_plasma_energy_of_free_electrons_eV": 3.52, "least_unscreened_plasma_energy_over_polarisations_eV": 3.28, "polarisation_of_plasmon_and_onset": "none, as they are those of the mean ε", "lowest_plasmon_eV": 21.29, "interband_onset_eV": null, "reflectance_percent": {"450 nm": 64, "550 nm": 61, "633 nm": 57, "650 nm": 57}, "permittivity_at_633_nm": {"ε1": 16, "ε2": 32}, "interband_ε2": {"0.5 eV": 26, "0.75 eV": 31, "1 eV": 29, "1.25 eV": 28, "1.5 eV": 25, "2 eV": 33, "3 eV": 18, "5 eV": 8.6}, "colour_CIELAB": {"L*": 82, "a*": -1, "b*": -3, "C*": 3}, "sunlight_absorbed_by_an_opaque_piece_percent": 42, "daylight_through_a_10_nm_film_percent": 11, "width_of_hyperbolic_range_eV": 0.0, "absorption_of_a_small_sphere_in_water_um2_per_um3": {"400 to 700 nm": 8.7, "700 to 1350 nm": 3.4}, "mean_interband_ε2_from_800_to_2500_nm": 28}, "ground_state": {"method": "r²SCAN", "program": "dft", "energy_above_hull_meV_per_atom": 3, "magnetic_order": "none"}, "notes_on_the_results": {"notes": ["The free electrons' plasma energy is 3.52 eV (3.6 across c and 3.3 along c). The mean ε₁ first rises through zero at 0.56 eV, but with an ε₂ of 34 that is too damped to count as a plasmon. The lowest zero that is sharp, or has little loss, is the plasmon at 21.29 eV.", "Up to 8 eV, the mean ε₂ of the transitions between bands has local peaks of 32 at 0.8 eV and 38 at 2.2 eV. It is already over 1 at 0.3 eV, the lowest energy that is looked at, so no onset is given. A clear window, in which it stays under 1 just above the plasmon, is looked for only where the plasmon lies under 5 eV.", "At 633 nm, depending on the polarisation, it reflects 58% across c and 55% along c, a contrast of 3 points.", "The absorption of a small sphere of it in water has no strong, clear peak between 0.5 and 5 eV, but rises to 62 μm² per μm³ by 5 eV. The sphere's plasmon needs ε₁ near −3.5 and a small ε₂.", "From 3.91 eV to 4.28 eV, ε₁ is negative for one polarisation and positive for another, and that is the widest of several such stretches. But to count as hyperbolic it has to be larger in size than ε₂ in both, and no such range is 0.05 eV wide. Within that stretch it comes nearest at 4.08 eV, where ε is −2.6 + 12i across c and 1.1 + 12i along c."]}, "run_times": {"this_property": ["r²SCAN single point with independent-particle optics (12 atoms, 324 k-points, 162-point k-mesh for the optics, 197 bands, k·p interpolation between the k-points): 2.0 min on 4 vCPUs (AMD EPYC)."]}}